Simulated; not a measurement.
{"formula": "BiS2", "space_group": "C2/m", "property": "pair of antisites", "of": {"defect": "Bi and S on each other's sites", "ends_as": "another defect, in which an exchanged atom lies far from the site that it was given", "charge": 0}, "method": {"name": "r²SCAN+rVV10 supercell, relaxed in a fixed cell", "program": "dft", "known_error": "It wasn't checked against measurement; in seven tests a larger cell changed it by up to 0.34 eV, and may change it by more where the two atoms aren't neighbours or leave their sites."}, "notes": ["Two nearby atoms of unlike elements, from among Bi and S, were exchanged in a supercell of 60 atoms that repeats every 11.4 Å, and all atoms were relaxed in the fixed cell.", "Only the neutral defect was calculated, though in a crystal with a gap a charged one may cost less.", "An element's sites are numbered in the order in which the structure lists them.", "The values leave out spin–orbit coupling.", "The remaining notes are on the crystal's structure and ground state.", "Without spin–orbit coupling, the gap in r²SCAN+rVV10 of a compound of Pb, Bi or Po can be far wider than the real one, as it is in PbTe and Bi₂Te₃.", "With spin–orbit coupling a gap in r²SCAN+rVV10 is usually too narrow, so it needn't be nearer the real one than the gap without."], "caution": "Some of these results are doubtful; see the notes after them.", "values": {"energy_to_exchange_two_nearby_atoms_eV": 2.34}, "structure": {"cell": {"a": 15.835, "b": 4.021, "c": 11.403, "beta": 127.46}, "sites": [["Bi", "4i", 0.1053, 0, 0.3844], ["Bi", "4i", 0.203, 0, 0.1047], ["S", "4i", 0.1565, 0, 0.8409], ["S", "4i", 0.2866, 0, 0.6509], ["S", "4i", 0.4229, 0, 0.4653], ["S", "4i", 0.4642, 0, 0.052]], "relaxed_in": "r²SCAN+rVV10", "starting_structure": "a calculated one from the Materials Project"}, "ground_state": {"method": "r²SCAN+rVV10", "program": "dft", "energy_above_hull_meV_per_atom": 11, "magnetic_order": "none"}, "notes_on_the_results": {"notes": ["The cheapest pair is Bi2–S3 (3.41 Å), whose exchange takes 2.34 eV.", "The exchanged S ends 1.5 Å and the exchanged Bi ends 1.7 Å from the site that it was given, so the energy is that of what the swap turns into, and not of a plain pair of antisites. The distances that shorten by 0.4 Å or more, to under 3.6 Å, are 1 S–S from 2.63 to 2.06 Å, 2 Bi–S from 3.53 to 2.71 Å, 1 Bi–Bi from 4.02 to 3.23 Å, 2 Bi–S from 3.39 to 2.97 Å, 2 S–S from 2.91 to 2.46 Å, 1 Bi–S from 4.67 to 3.35 Å and 2 more, which may include new bonds. Besides, 1 S and 1 Bi move by 1.5 to 1.7 Å.", "The crystal's gap in r²SCAN+rVV10 is 1.30 eV, and the swap leaves no level deep in it, and no free electrons or holes. Its filled levels lie up to about 0.2 eV above the valence band.", "A learned potential (PET-OMat) gave DFT its first guesses. It also pushed the atoms around this pair to look for other minima, and the lowest that it reached in that way led DFT to a higher form. Also relaxed: Bi1–S3 (2.85 Å), 0.11 eV higher; Bi2–S4 (2.91 Å) from its first guess, 0.38 eV higher; Bi2–S4 (2.91 Å) from a pushed guess, 0.41 eV higher; Bi2–S3 (3.41 Å) from a pushed guess, 0.79 eV higher; Bi1–S4 (3.62 Å), 0.93 eV higher; Bi2–S1 (2.63 Å), 1.27 eV higher. Further pairs were relaxed only with that potential, which puts Bi2–S1 (2.78 Å), Bi1–S2 (2.82 Å), Bi1–S2 (2.62 Å) and 2 more higher, though it can misrank them. The relaxation kept any symmetry that the pair has, which may be all that stops its atoms from going back."]}, "run_times": {"this_property": ["The learned potential PET-OMat, relaxations of a supercell with an antisite pair (60 atoms, 10 defect positions): 65 s on 16 vCPUs (AMD EPYC).", "r²SCAN+rVV10 relaxation in a fixed cell, 8 runs (60 atoms, 4 k-points): from 28 s (7 steps) to 39 s (6 steps) on 16 vCPUs (AMD EPYC), summing to 4.2 min.", "r²SCAN+rVV10 single point, 16 runs (60 atoms): from 19 s to 39 s (both of those: 4 k-points, spin-polarised) on 16 vCPUs (AMD EPYC), summing to 7.1 min.", "r²SCAN+rVV10 single point, 2 runs (12 atoms): 6 s (60 k-points) and 7 s (20 k-points) on 4 vCPUs.", "Together these used 3.3 vCPU-hours.", "Its runs, timed or not, include those on the perfect crystal."]}}